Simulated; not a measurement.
{"series": "A free film of a compound in the phase tetragonal (P4₂/nmc) with (101) faces, 6 layers of cations thick, at its crystal's own lattice, bare, doped with 1 × (2 In for the host's cation and 1 O vacancy) in the cell", "what_changes": "the compound", "about": "These values are gathered from the members' own records, and the series may have further members that aren't given here. A pair of members is compared in the methods that have both. The methods disagree on it if two put it in opposite orders, each by more than any stated margin, and it's otherwise too close to tell if one is within that margin. Signs are counted likewise. A percentage is null where the mean size is within the margin. Agreement between methods doesn't show that they're right.", "quantities": [{"quantity": "the segregation energy from the middle to the second layer, in eV for each atom of the first-named dopant", "methods_and_checks": ["Single points, in VASP unless another code is named, on r²SCAN+rVV10 structures that the learned potential PET-MAD searched, at 0 K with static nuclei. One-shot HSE06 is HSE06's energy and levels on r²SCAN+rVV10's orbitals, without self-consistency. Each member is in the lowest form that was found to keep its phase and its dopants' depth, and their sites in those needn't be alike. r²SCAN+rVV10's segregation energies, against 4 estimated from annealed surfaces (Y in ZrO2 and Al2O3, Ca in MgO and Mg in Al2O3): 143% off on average (our mark is 50%), and 3 are too large in size; 4 of 4 have the right sign. This missed our marks. Their trends across dopants, and the solution energies, are unchecked. A search with twice the effort, from another seed, found a lower form, by over 0.05 eV a cell, in 3 of 35 of the dopants' depths that keep their phase. The largest gain was 1.05 eV a cell, or 70% of their mean solution energy."], "members": [{"member": "HfO2", "note": "The film leaves its phase with the dopants in the top layer, so no value here counts from that. The undoped film may have such a lower form too, whether or not its own record has found one, so this doesn't show that the dopants cause it. With the dopants in the middle, the bonds of a face's layer change by 0.36 Å, though the film passes our mark, so the values that count from it include that rearrangement.", "r²SCAN+rVV10": -0.401, "r²SCAN": -0.394, "PBEsol": -0.393, "LDA": -0.409, "one-shot HSE06": -0.398}, {"member": "ZrO2", "note": "Its record lists doubts. With the dopants in the middle, the bonds of a face's layer change by 0.38 Å, though the film passes our mark, so the values that count from it include that rearrangement.", "r²SCAN+rVV10": -0.429, "r²SCAN": -0.422, "PBEsol": -0.401, "LDA": -0.418, "one-shot HSE06": -0.423}, {"member": "Hf0.5Zr0.5O2", "note": "The film leaves its phase with the dopants in the top layer, so no value here counts from that. The undoped film may have such a lower form too, whether or not its own record has found one, so this doesn't show that the dopants cause it. With the dopants in the middle, the bonds of a face's layer change by 0.36 Å, though the film passes our mark, so the values that count from it include that rearrangement.", "r²SCAN+rVV10": -0.442, "r²SCAN": -0.435, "PBEsol": -0.417, "LDA": -0.442, "one-shot HSE06": -0.441}], "agreement": {"margin": 0.03, "all methods": {"on_each_member's_sign": {"agree": 3, "disagree": 0}, "on_each_pair's_order": {"agree": 0, "disagree": 0, "too_close_to_tell": 3}}, "r²SCAN against r²SCAN+rVV10": {"on_each_member's_sign": {"agree": 3, "disagree": 0}, "on_each_pair's_order": {"agree": 1, "disagree": 0, "too_close_to_tell": 2}, "mean_difference": 0.007, "mean_absolute_difference_as_percent_of_the_mean_size": 1.7, "mean_absolute_difference_in_changes_between_members_as_percent_of_their_mean_size": null}, "PBEsol against r²SCAN+rVV10": {"on_each_member's_sign": {"agree": 3, "disagree": 0}, "on_each_pair's_order": {"agree": 0, "disagree": 0, "too_close_to_tell": 3}, "mean_difference": 0.0203, "mean_absolute_difference_as_percent_of_the_mean_size": 4.8, "mean_absolute_difference_in_changes_between_members_as_percent_of_their_mean_size": null}, "LDA against r²SCAN+rVV10": {"on_each_member's_sign": {"agree": 3, "disagree": 0}, "on_each_pair's_order": {"agree": 1, "disagree": 0, "too_close_to_tell": 2}, "mean_difference": 0.001, "mean_absolute_difference_as_percent_of_the_mean_size": 1.5, "mean_absolute_difference_in_changes_between_members_as_percent_of_their_mean_size": null}, "one-shot HSE06 against r²SCAN+rVV10": {"on_each_member's_sign": {"agree": 3, "disagree": 0}, "on_each_pair's_order": {"agree": 1, "disagree": 0, "too_close_to_tell": 2}, "mean_difference": 0.00333, "mean_absolute_difference_as_percent_of_the_mean_size": 0.8, "mean_absolute_difference_in_changes_between_members_as_percent_of_their_mean_size": null}}}, {"quantity": "the solution energy in the middle, against the dopants' and the host's own compounds, in eV for each atom of the first-named dopant", "methods_and_checks": ["Single points, in VASP unless another code is named, on r²SCAN+rVV10 structures that the learned potential PET-MAD searched, at 0 K with static nuclei. One-shot HSE06 is HSE06's energy and levels on r²SCAN+rVV10's orbitals, without self-consistency. Each member is in the lowest form that was found to keep its phase and its dopants' depth, and their sites in those needn't be alike. r²SCAN+rVV10's segregation energies, against 4 estimated from annealed surfaces (Y in ZrO2 and Al2O3, Ca in MgO and Mg in Al2O3): 143% off on average (our mark is 50%), and 3 are too large in size; 4 of 4 have the right sign. This missed our marks. Their trends across dopants, and the solution energies, are unchecked. A search with twice the effort, from another seed, found a lower form, by over 0.05 eV a cell, in 3 of 35 of the dopants' depths that keep their phase. The largest gain was 1.05 eV a cell, or 70% of their mean solution energy."], "members": [{"member": "HfO2", "note": "The film leaves its phase with the dopants in the top layer, so no value here counts from that. The undoped film may have such a lower form too, whether or not its own record has found one, so this doesn't show that the dopants cause it. With the dopants in the middle, the bonds of a face's layer change by 0.36 Å, though the film passes our mark, so the values that count from it include that rearrangement.", "r²SCAN+rVV10": 0.544, "r²SCAN": 0.485, "PBEsol": 0.545, "LDA": 0.633, "one-shot HSE06": 0.465}, {"member": "ZrO2", "note": "Its record lists doubts. With the dopants in the middle, the bonds of a face's layer change by 0.38 Å, though the film passes our mark, so the values that count from it include that rearrangement.", "r²SCAN+rVV10": 0.716, "r²SCAN": 0.664, "PBEsol": 0.676, "LDA": 0.78, "one-shot HSE06": 0.624}, {"member": "Hf0.5Zr0.5O2", "note": "The film leaves its phase with the dopants in the top layer, so no value here counts from that. The undoped film may have such a lower form too, whether or not its own record has found one, so this doesn't show that the dopants cause it. With the dopants in the middle, the bonds of a face's layer change by 0.36 Å, though the film passes our mark, so the values that count from it include that rearrangement.", "r²SCAN+rVV10": 0.579, "r²SCAN": 0.528, "PBEsol": 0.576, "LDA": 0.664, "one-shot HSE06": 0.517}], "agreement": {"margin": 0.03, "all methods": {"on_each_member's_sign": {"agree": 3, "disagree": 0}, "on_each_pair's_order": {"agree": 3, "disagree": 0}}, "r²SCAN against r²SCAN+rVV10": {"on_each_member's_sign": {"agree": 3, "disagree": 0}, "on_each_pair's_order": {"agree": 3, "disagree": 0}, "mean_difference": -0.054, "mean_absolute_difference_as_percent_of_the_mean_size": 8.8, "mean_absolute_difference_in_changes_between_members_as_percent_of_their_mean_size": 4.7}, "PBEsol against r²SCAN+rVV10": {"on_each_member's_sign": {"agree": 3, "disagree": 0}, "on_each_pair's_order": {"agree": 3, "disagree": 0}, "mean_difference": -0.014, "mean_absolute_difference_as_percent_of_the_mean_size": 2.4, "mean_absolute_difference_in_changes_between_members_as_percent_of_their_mean_size": 23.8}, "LDA against r²SCAN+rVV10": {"on_each_member's_sign": {"agree": 3, "disagree": 0}, "on_each_pair's_order": {"agree": 3, "disagree": 0}, "mean_difference": 0.0793, "mean_absolute_difference_as_percent_of_the_mean_size": 12.9, "mean_absolute_difference_in_changes_between_members_as_percent_of_their_mean_size": 14.5}, "one-shot HSE06 against r²SCAN+rVV10": {"on_each_member's_sign": {"agree": 3, "disagree": 0}, "on_each_pair's_order": {"agree": 3, "disagree": 0}, "mean_difference": -0.0777, "mean_absolute_difference_as_percent_of_the_mean_size": 12.7, "mean_absolute_difference_in_changes_between_members_as_percent_of_their_mean_size": 17.4}}}]}